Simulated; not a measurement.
{"formula": "PtAlO4", "space_group": "I4_1md", "property": "magnetic moments under pressure", "method": {"name": "r²SCAN, from cells of slightly less and more volume with the shape and atoms relaxed, at 0 K", "program": "dft", "known_error": "In our tests of r²SCAN on three strongly magnetic metals, the net moment's fall with pressure was within 12% of the measured one in two of them, but three times too small in YFe₂, and in 29 crystals whose d ln m/d ln V was 1 or more, another meta-GGA found no magnetic order in half, and typically differed by a factor of two in the rest."}, "notes": ["The values leave out spin–orbit coupling.", "The remaining notes are on the crystal's structure and ground state.", "Without a U, r²SCAN can turn an insulating oxide or halide with moments into a metal.", "r²SCAN can give a metal moments that are too large, or that the real one lacks, and can choose the wrong order."], "structure": {"cell": {"a": 6.286, "c": 5.988}, "sites": [["Pt", "4a", 0, 0, 0], ["Al", "4a", 0, 0, 0.4851], ["O", "8b", 0, 0.3013, 0.5044], ["O", "8b", 0, 0.3084, 0.9866]], "relaxed_in": "r²SCAN", "starting_structure": "a calculated one from the Open Quantum Materials Database"}, "values": {"log_moment_slope_with_log_volume": 0.14, "hydrostatic_bulk_modulus_GPa": 243}, "ground_state": {"method": "r²SCAN", "program": "dft", "energy_above_hull_meV_per_atom": 13, "magnetic_order": "ferromagnetic"}, "notes_on_the_results": {"notes": ["With 2% less and more volume (steps of 0.02 in ln V), and the shape and atoms relaxed, in the same magnetic order, the pressure changes by +5.08 and −4.64 GPa, which is a bulk modulus of 243 GPa. Each 1% of volume changes a by 0.38% and c by 0.25%.", "The integral of the spin density's size, which is 0.18 μB per atom, changes by −0.34% when squeezed and by +0.23% when stretched, so d ln m/d ln V is 0.14. The net moment changes by −0.001 and 0.000 μB per formula unit.", "The remaining notes are on the crystal's structure and ground state.", "Spin–orbit coupling takes the ground state's density of states at the Fermi level from 0.13 to 0.17 per eV per atom."]}, "run_times": {"this_property": ["r²SCAN relaxation in a fixed cell, 5 runs (12 atoms, 9×9×9 k-mesh, spin-polarised): from 16 s (1 step) to 30 s (4 steps) on 16 vCPUs (AMD EPYC), summing to 2.1 min."]}}